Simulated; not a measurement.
{"film": "amorphous Ga–Zn oxide (Ga:Zn = 1:5)", "defect": "an oxygen vacancy", "series": "Oxygen vacancies in amorphous Ga–Zn oxide (Ga:Zn = 1:5), from site to site", "method": "Plane-wave PAW DFT in our DFT code, at the one k-point (¼, ¼, ¼) and at the film's own fixed lattice. r²SCAN found the structures, with the middle of a smooth cutoff at 330 eV in the searches and then at 540 eV. HSE06, DD-PBE0 and HISS are single points at those structures, at 510 eV. DD-PBE0 has 1/ε∞ = 0.288 of exact exchange, by the film's calculated ε∞, and HISS is a double range-separated hybrid. An even number of electrons was relaxed without spin, and then tested for a lower magnetic state in r²SCAN, but in the hybrids only at saddles with a narrow gap. \"HSE06, relaxed\" is no single point, but has each structure converged again in HSE06. At each charge DFT relaxed starting structures about the site, and for a full shell that stayed there a learned potential proposed more. The lowest form at the site was taken, which needn't be the lowest in the cell. Where hops were searched, it then settled, step by step, into any lower minimum that it reaches with its electrons kept, either over less than 0.2 eV or, if that minimum is no hop away, by a way no higher than its lowest hop. Values are for the settled form unless they say otherwise. A vacancy lies at that O site of the perfect film which is left over when all O are matched to those by the least movement, so it can move while trapped electrons stay on some of the same metals. An ionised one often settles at another site, and its main level then includes that move. Annealing, which wasn't done, would let an ionised one find lower sites and the glass close up further about it, and so raise its levels. A formation energy has the Fermi level at the conduction edge, counts O from ½O₂ and H from ½H₂ at rest, and has Kumagai and Oba's correction for a charge's images. A level (q/q′) is the Fermi level at which those charges tie. Levels are counted from the same method's conduction edge in the perfect cell, with its atoms at rest, so a negative one is in the gap and a positive one in the band. That edge is at Γ, from a 2×2×2 mesh. Electrons that spread over more than a quarter of the atoms are the band's, and give no value. Atoms' shares and charges, lengths and harmonic wavenumbers are r²SCAN's. A free energy adds the ideal gas and three modes for each atom that comes or goes, and no other change in the film's vibrations or edges. To see whether the glass itself had relaxed, each full shell's form was undone, with any missing O put back in the best of up to 25 holes. A form one hop away wasn't, and may include such a gain. It's the end of one of the lowest few hops, and others may end lower. In, Ga and Zn count as bonded to O within 2.65, 2.35 and 2.5 Å, and to H within 2.45, 2.2 and 2.25. A bond to O is broken or made if it passes that by 0.15 Å on both sides. Coordinates are in Å from the O, the vacant site, the H or the middle of two H.", "film's_making": "The film is modelled by 7 cubic, periodic and stoichiometric cells of 150 atoms, with no surface and no hydrogen of their own. A learned potential cooled each from a melt, at 30 K/ps from 1,900 to 700 K, at no pressure. Most compositions were cooled more slowly, but those like this one then tend to crystallise. 1 more of this film's cells was dropped for beginning to crystallise. r²SCAN relaxed the cells to zero pressure, though a cube keeps a shear stress of about 1 GPa, and aged them: it put a vacancy (neutral, and +2) or a proton at each O, or a hydride beside each metal atom, relaxed, undid that and relaxed again, and kept any form that was over 0.04 eV lower with no O–O or metal–metal bond. A wider search can still find lower ones. A sputtered or ALD film isn't made so, and its structure may differ.", "known_errors": "At 34 sites r²SCAN's search was repeated with twice the effort and another seed. Of their 60 forms, 49 kept their energy within 0.05 eV. Seven came out lower, by up to 0.4 eV (about 30% of r²SCAN's gap), and four higher, by up to 0.75. Forms in five compositions were relaxed again in cells eight times as large, in r²SCAN at the lower cutoff and with no new search. Some bare vacancies then gave their electrons to the band, and fell by 0.4 to 1.5 eV (30% of r²SCAN's gap or more), so the small cell can hold forms that a film wouldn't. They were all three neutral ones whose filled level lay within 0.3 eV of the conduction edge, three of 13 from there to 0.7, and seven of nine at +1 within 0.6, but none of 13 deeper forms. With electrons kept at the defect, 39 levels moved by 0.05 eV (root mean square; 4% of that gap), and 81 formation energies by 0.06, but 20 others, in which more than five atoms move over 0.5 Å, by 0.18 (15%). At the same structures, 16 r²SCAN levels differed in VASP by 0.04 eV, and 40 formation energies by 0.07 (root mean squares; 3 and 5% of the gap). From each method's conduction edge, 29 levels lay on average 0.57 eV higher in r²SCAN than in the RPA with G₀W₀'s edge, and 0.40 higher in HSE06 (19 and 14% of G₀W₀'s gap). DD-PBE0's and HISS's differed from the RPA's by 2 and 5% of it (root mean squares), though their gaps are 17% wider. Where the ionised vacancy barely stays at its site, how far it settles depends on the search. ", "lab_check": "We found no measured thermodynamic level or formation energy of this defect in an amorphous film, so those and their trends with composition are unchecked. In crystalline ZnO, each method makes the vacancy deep, with no stable +1 charge, as is observed. Its filled level's depth there was 32% (1.0 eV) less than its absorption peak's energy in HSE06, which misses our bar of 0.8 eV, and 9 to 11% less in DD-PBE0 and HISS. With no bar set, 53 neutral vacancies' filled levels in amorphous InGaZnO₄ were compared with the mean optical depths of states in two sorts of transistor, which were put down to vacancies only by comparison with DFT. On average HSE06's were 17 and 31% too shallow, DD-PBE0's 36 and 13% too deep, and HISS's within 15%. HSE06's gap of amorphous InGaZnO₄ is 21% under measured ones, and DD-PBE0's and HISS's are 8 to 9% over.", "cell": {"atoms": "Ga12 Zn60 O78", "side_Å": 12.46, "film's_density_g/cm³": 5.27}, "site": "cell 4, site 96 (Ga2Zn), an O that was chosen at random, apart from its cell's others", "that_O_in_the_perfect_film": {"its_metals_(and_how_many_O_each_has)": "Ga at 1.86 Å (4 O), Ga at 1.87 Å (4 O), Zn at 2.06 Å (4 O)", "Bader_charge_e": -1.33, "electron's_potential_energy_over_the_mean_at_O_eV": -0.05, "atoms_within_3.5_Å_xyz": "O 0.00 0.00 0.00; Ga -1.81 -0.03 -0.43; Ga 0.89 0.83 -1.43; Zn 0.14 -1.69 1.18; O -1.70 -0.75 -2.11; O 2.31 1.56 -0.46; O -2.65 -0.67 1.07; O -2.34 1.72 -0.63; Zn 2.64 0.53 1.32; O 1.97 -1.27 1.91; O 1.59 -0.44 -2.56; O 0.05 2.09 -2.53; Zn -1.88 -0.17 2.81; O -0.86 -3.26 0.53; Zn -0.20 -1.32 -3.14; O -0.39 -1.52 3.06; Zn -0.65 2.78 1.94; Zn -1.07 3.08 -1.25"}, "cell's_gap_eV": {"r²SCAN": 1.33, "HSE06": 2.53, "DD-PBE0": 3.6, "HISS": 3.41, "HSE06, relaxed": 2.57}, "calculated_static_permittivity_in_the_correction": 11.1, "charges": [{"charge": "+2", "starting_structures": "25, of which 4 went to another place or bonding", "film's_change": {"furthest_move": "Ga by 1.44 Å", "move_over_0.5_Å": "1 Ga, 1 O and 2 Zn", "bonds_broken": "1 Zn–O", "bonds_made": "1 Ga–O"}, "atoms_within_3.5_Å_xyz": "Ga -2.03 -0.09 -0.48; Zn 0.17 -2.16 1.44; O -1.67 -0.82 -2.04; O -2.10 1.71 -0.54; O -2.54 -0.73 1.10; O 1.87 -1.27 1.80; O 2.34 1.59 -0.64; Zn 2.67 0.55 1.19; O 1.62 -0.40 -2.72; Ga 1.75 1.40 -2.46; Zn -0.16 -1.22 -3.15; Zn -1.80 -0.19 2.87; Zn -0.84 3.03 -1.33; Zn -0.64 2.83 1.93; O 0.56 -2.78 -2.03", "formation_energy_eV": {"r²SCAN": 4.71, "HSE06": 5.17, "DD-PBE0": 6.16, "HISS": 6.27, "HSE06, relaxed": 5.26}, "of_which_the_images'_correction_in_r²SCAN_eV": 0.54, "a_lower_form_one_hop_away": {"hop": "the vacancy moves", "barrier_in_r²SCAN_eV": 0.65, "formation_energy_eV": {"r²SCAN": 3.69, "HSE06": 4.05, "DD-PBE0": 5.01, "HISS": 5.07, "HSE06, relaxed": 4.14}}}, {"charge": "+1", "starting_structures": "2, of which 1 gave electrons to the conduction band", "trapped_electrons": {"of_the_highest_filled_level": "Ga with 3 O has 18% (and gains 0.39 e), Ga with 3 O has 18% (and gains 0.37 e)", "closest_of_those_metals": "Ga–Ga at 2.90 Å, against 3.00 in the perfect film"}, "film's_change": {"furthest_move": "Zn by 0.52 Å", "move_over_0.5_Å": "1 Zn"}, "trapped_electrons'_Kohn–Sham_level_eV": {"r²SCAN": -1.27, "HSE06": -2.08, "DD-PBE0": -3.08, "HISS": -2.75, "HSE06, relaxed": -2.0}, "formation_energy_eV": {"r²SCAN": 4.82, "HSE06": 5.02, "DD-PBE0": 5.55, "HISS": 5.76, "HSE06, relaxed": 5.07}, "of_which_the_images'_correction_in_r²SCAN_eV": 0.16}, {"charge": "0", "starting_structures": "32", "trapped_electrons": {"of_the_highest_filled_level": "Ga with 3 O has 16% (and gains 0.62 e), Ga with 3 O has 16% (and gains 0.58 e)", "closest_of_those_metals": "Ga–Ga at 2.51 Å, against 3.00 in the perfect film"}, "film's_change": {"furthest_move": "Zn by 0.42 Å"}, "atoms_within_3.5_Å_xyz": "Ga -1.51 0.09 -0.46; Ga 0.70 0.84 -1.37; Zn 0.14 -2.04 1.40; O -2.45 -0.57 1.02; O 2.20 1.53 -0.45; O -1.68 -0.86 -2.06; O 1.89 -1.29 1.87; O 1.56 -0.38 -2.50; Zn 2.64 0.54 1.31; O -2.36 1.72 -0.77; Zn -1.83 -0.16 2.82; Zn -0.19 -1.32 -3.13; O 0.04 2.16 -2.64; Zn -0.63 2.81 1.97", "trapped_electrons'_Kohn–Sham_level_eV": {"r²SCAN": -1.04, "HSE06": -1.84, "DD-PBE0": -2.81, "HISS": -2.43, "HSE06, relaxed": -1.85}, "formation_energy_eV": {"r²SCAN": 4.01, "HSE06": 3.85, "DD-PBE0": 3.93, "HISS": 4.25, "HSE06, relaxed": 3.88}}], "level_(+2/0)_from_the_conduction_edge_eV": {"r²SCAN": -0.35, "HSE06": -0.66, "DD-PBE0": -1.11, "HISS": -1.01, "HSE06, relaxed": -0.69}, "that_level_with_the_lower_forms_one_hop_away_eV": {"r²SCAN": 0.16, "HSE06": -0.1, "DD-PBE0": -0.54, "HISS": -0.41, "HSE06, relaxed": -0.13}, "stable_charge_at_the_conduction_edge,_before_any_hop": {"r²SCAN": "0", "HSE06": "0", "DD-PBE0": "0", "HISS": "0", "HSE06, relaxed": "0"}, "those_methods_agree_on_it": true, "levels_with_every_charge_at_the_chosen_site_eV": {"(+2/+1)": {"r²SCAN": 0.11, "HSE06": -0.15, "DD-PBE0": -0.61, "HISS": -0.51, "HSE06, relaxed": -0.19}, "(+1/0)": {"r²SCAN": -0.8, "HSE06": -1.17, "DD-PBE0": -1.62, "HISS": -1.51, "HSE06, relaxed": -1.2}}, "correlation_energy_U_there,_the_second_electron's_level_less_the_first's_eV": {"r²SCAN": -0.92, "HSE06": -1.01, "DD-PBE0": -1.02, "HISS": -1.0, "HSE06, relaxed": -1.01}, "notes": ["At charge +1, the program warns of unconfirmed_state in HSE06 and DD-PBE0.", "In r²SCAN, the other charge is the stable one after that hop."], "note_on_the_runs": "A run of rough relaxations has up to four, with the time of all and the steps of the longest.", "run_times": ["rough r²SCAN relaxations of a search, in our DFT code, 26 runs (149 to 150 atoms): 83 to 1,654 s each on 4 vCPUs (AMD EPYC, Intel Xeon).", "relaxations with a learned potential, and not DFT, 2 runs (149 atoms): 3 to 5 s each on one shared H100.", "r²SCAN relaxation and single point, in our DFT code, 3 runs (149 atoms): 183 to 437 s each on 8 vCPUs (AMD EPYC, Intel Xeon).", "single points in HSE06, DD-PBE0, HISS, with the search for lower states, in our DFT code, 3 runs (149 atoms): 42 to 150 s each on one H100.", "HSE06 relaxation and single point, in our DFT code, 3 runs (149 atoms): 20 to 64 s each on one H100.", "the molecule O₂ in each method, in our DFT code (2 atoms): 270 s on 8 vCPUs (AMD EPYC).", "r²SCAN force constants by finite differences, in our DFT code (150 atoms): 158 s on 8 vCPUs (AMD EPYC).", "rough r²SCAN relaxations of a search, in our DFT code (150 atoms): 7 s on one H200.", "r²SCAN relaxation and single point, in our DFT code (150 atoms): 11 s on one H200.", "single points in HSE06, DD-PBE0, HISS, with the search for lower states, in our DFT code (150 atoms): 37 s on one H200.", "HSE06 relaxation and single point, in our DFT code (150 atoms): 18 s on one H200.", "single points in r²SCAN, HSE06, DD-PBE0, HISS, with the search for lower states, in our DFT code (150 atoms): 104 s on one H200.", "single points in HSE06, with the search for lower states, in our DFT code (150 atoms): 29 s on one H200."]}